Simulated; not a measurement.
{"formula": "Eu2ZnGe2OS6", "space_group": "P-42_1m", "property": "relaxed structure and ground state", "method": {"name": "PBE", "program": "dft", "in_general": "The crystal is relaxed with density functional theory in a plane-wave PAW code, using PBE, a GGA functional, with spin. DFT starts from a learned potential's guess (PET-MAD or PET-OMat) where that lies near the starting structure, and from the starting structure too where the guess goes far. A few collinear magnetic orders are tried wherever a moment survives, and the relaxation keeps the starting symmetry unless such an order lowers it. All this is at 0 K, for perfectly ordered crystals, without zero-point energy, spin–orbit coupling, a Hubbard U or long-range dispersion forces.", "caveats": ["The ground state's runs didn't search the filling of the open d or f shell, so a state of lower energy, perhaps with a gap, may have been missed."]}, "caution": "Some of these results are doubtful; see the notes after them.", "values": {"volume_Å3_per_atom": 22.94, "density_g_per_cm3": 4.36, "formation_energy_eV_per_atom": -1.239, "band_gap_eV": 0.0, "magnetic_order": "antiferromagnetic", "net_spin_moment_μB_per_formula_unit": 0.0, "largest_atomic_spin_moment_μB": 6.74}, "structure": {"cell": {"a": 9.444, "c": 6.173}, "sites": [["Eu", "4e", 0.843, 0.657, -0.0004], ["Ge", "4e", 0.872, 0.372, 0.5777], ["Zn", "2b", 0.5, 0.5, 0.5], ["S", "8f", 0.6736, 0.4365, 0.7517], ["S", "4e", 0.8661, 0.3661, 0.2228], ["O", "2c", 0, 0.5, 0.7042]], "relaxed_in": "PBE", "starting_structure": "a measured one from the Crystallography Open Database", "before_relaxation": {"space_group": "P-42_1m", "cell": {"a": 9.384, "c": 6.151}, "sites": [["Eu", "4e", 0.8422, 0.6578, 0.002], ["Ge", "4e", 0.8729, 0.3729, 0.5793], ["Zn", "2b", 0.5, 0.5, 0.5], ["S", "8f", 0.6759, 0.4372, 0.7482], ["S", "4e", 0.8651, 0.3651, 0.2311], ["O", "2c", 0, 0.5, 0.6976]]}}, "measured": ["The calculation began from the structure of COD 7249574 (Wang et al., CrystEngComm, 2024, doi:10.1039/D4CE01051E)."], "notes_on_the_results": {"notes": ["Relaxed Eu₂ZnGe₂OS₆: space group P-42_1m, 24 atoms in the primitive cell, 22.94 Å³ per atom, 4.36 g/cm³", "Neighbours: Eu has 1 O at 2.78 Å and 7 S at 3.04 to 3.11 Å. Ge has 1 O at 1.88 Å and 3 S (1 at 2.19 and 2 at 2.24 Å) [GeOS₃ tetrahedron, angles 99 to 118°]. Zn has 4 S at 2.34 Å [ZnS₄ tetrahedron, angles 97 to 116°]. S1 has 1 Ge at 2.24 Å, 1 Zn at 2.34 Å (Ge–S–Zn 110°) and 2 Eu at 3.04 and 3.06 Å. S2 has 1 Ge at 2.19 Å and 3 Eu (2 at 3.08 and 1 at 3.11 Å). O has 2 Ge at 1.88 Å (131° apart) and 2 Eu at 2.78 Å. The shortest Ge–Ge distance is 3.42 Å, Ge–Zn 3.75 Å and Eu–Ge 3.76 Å.", "Formation energy: −1.239 eV per atom, from bcc Eu (space group Im-3m, antiferromagnetic in PBE), hcp Zn (space group P6_3/mmc), Ge (space group Fd-3m), O₂ molecules and orthorhombic S₈ (space group Fddd).", "Magnetism: undecided, since the lowest states are too close to rank with confidence. One has a net moment of 7.0 μB per formula unit, and the results here are for another, which is antiferromagnetic, with no net moment. Spins are parallel out to 5.04 Å, and opposed in all of the Eu–Eu pairs at 6.17 Å and in none at 7.13 Å. The spins form alternating (001) layers, 6.2 Å apart. The moments within atomic spheres, whose radii are about 0.4 of each atom's shortest bond and so grow with it, are Eu ±6.74 μB.", "This is the lowest state found from 11 collinear starts. On the structure relaxed from parallel spins, rougher runs with fewer k-points give the states these energies in meV per Eu, by the share of Eu–Eu pairs that are opposed: this order (none at 4.19 Å, none at 5.04 Å, all at 6.17 Å and none at 7.13 Å), −2.3; all at 4.19 Å, half at 5.04 Å, all at 6.17 Å and all at 7.13 Å, −2.2; none at 4.19 Å, half at 5.04 Å, all at 6.17 Å and all at 7.13 Å, −2.1; all at 4.19 Å, half at 5.04 Å, all at 6.17 Å and none at 7.13 Å, −2.1; parallel, 0. With the full k-points, and relaxed only where that promised a gain, this state lies 2.4 meV per Eu below parallel spins. Relaxing this order promised next to no gain, so its structure is the one to which the parallel start relaxed. The list leaves out further states, from −2.0 up.", "Band gap (PBE): none, or under 0.05 eV, as the valence and conduction bands touch or nearly do. They are at most 0.02 eV apart, and the search goes no further. The density of states at the Fermi level, averaged over about 0.1 eV, is 0.17 per eV per atom. But PBE puts europium's filled 4f states too high, which often closes a gap. The electrons here nearly fill whole bands, so the real crystal may well be a semiconductor."], "on_the_method": {"caveats": ["The density of states at the Fermi level, averaged over about 0.1 eV, is 0.17 per eV per atom. But PBE puts europium's filled 4f states too high, which often closes a gap."]}}, "run_times": {"this_calculation": ["The learned potential PET-OMat, first guess at the structure, which DFT may not use (24 atoms): 8 s on 4 vCPUs (Intel Xeon).", "PBE single point, 3 runs (24 atoms, spin-polarised): from 39 s (16 k-points) to 65 s (72 k-points, light settings) on 4 vCPUs (Intel Xeon), summing to 2.7 min.", "PBE single point, 14 runs (spin-polarised): from 18 s (24 atoms, 72 k-points, light settings) to 66 s (24 atoms, 200 k-points) on 16 vCPUs, summing to 8.2 min.", "PBE relaxation (24 atoms, 72 k-points, spin-polarised, 6 steps): 34 s on 16 vCPUs (AMD EPYC).", "PBE single point with band energies (48 atoms, 100 k-points, bands at 43 k-points, spin-polarised): 2.9 min on 16 vCPUs (AMD EPYC).", "Together these used 3.3 vCPU-hours."]}}